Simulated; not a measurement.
{"formula": "Li2MnRuO6", "space_group": "C2", "property": "magnetic ground state among collinear orders", "method": {"name": "r²SCAN+U (U = 1.7 eV on Mn)", "program": "dft", "known_error": "On oxides and halides with a U in our tests, it told rightly whether a magnet has a net moment or is an antiferromagnet in 158 of 184, missed measured ordered moments by 0.3 μB on average, and gave an order to 10 of 11 that really have none. Its competing phases and elements may have used any of our builds. Put on one zero, their energies agreed within 0.13 meV per atom in nine of ten, but about one magnetic run in fifty ended in another state."}, "notes": ["The moments are spins alone, and a site's is that within a sphere whose radius is about 0.4 of its atom's shortest bond. That holds only a third to three quarters of a 4d or 5d ion's spin.", "A label such as O1 counts that element's sites, in the structure's order."], "caution": "Some of these results are doubtful; see the notes after them.", "values": {"magnetic_order": "antiferromagnetic", "kind_of_order_is_decided_in_this_method": true, "net_moment_μB_per_formula_unit": 0.0, "site_moments_μB": {"Mn": [2.53, -2.53], "Ru": [0.96, -0.96], "O1": [0.12, -0.12], "O2": [0.09, -0.09], "O3": [0.03, -0.03]}, "list_of_orders": [{"order": "the ground state's order (spins opposed in all of the Mn–Ru pairs at 2.86 Å, all at 2.91 Å and all of the Mn–Mn pairs at 4.93 Å)", "energy_meV_per_magnetic_atom": -30}, {"order": "Mn opposed to Ru (spins opposed in all of the Mn–Ru pairs at 2.86 Å, all at 2.91 Å and none of the Mn–Mn pairs at 4.93 Å)", "energy_meV_per_magnetic_atom": -28}, {"order": "spins opposed in all of the Mn–Ru pairs at 2.86 Å, half at 2.91 Å and all of the Mn–Mn pairs at 4.93 Å", "energy_meV_per_magnetic_atom": -19.8}, {"order": "parallel spins", "energy_meV_per_magnetic_atom": 0}]}, "structure": {"cell": {"a": 4.838, "b": 9.02, "c": 4.925, "beta": 104.68}, "sites": [["Li", "2a", 0, 0, 0], ["Li", "2a", 0, 0.3036, 0], ["Mn", "2b", 0, 0.4822, 0.5], ["Ru", "2b", 0, 0.8, 0.5], ["O", "4c", 0.2008, 0.6421, 0.7166], ["O", "4c", 0.2479, 0.4479, 0.2701], ["O", "4c", 0.2482, 0.8449, 0.2742]], "relaxed_in": "r²SCAN+U (U = 1.7 eV on Mn)", "starting_structure": "a calculated one from the Open Quantum Materials Database"}, "ground_state": {"method": "r²SCAN+U", "program": "dft", "energy_above_hull_meV_per_atom": 79}, "notes_on_the_results": {"notes": ["By their coarse meshes of k-points, the list's energies can be several meV off.", "Spins are opposed in all of the Mn–Ru pairs at 2.87 Å and in all at 2.92 Å.", "This is the lowest state found from 18 collinear starts. The list's distances and energies, per Mn or Ru atom, are from rougher runs with fewer k-points, on the structure relaxed from parallel spins. With the two compared states relaxed and with the full k-points, this state lies 35 meV per Mn or Ru atom below parallel spins. The list leaves out further states, from −19.6 up.", "The electrons with a U may settle in several states, and this is the lowest that a search found in this cell.", "The crystal has moments on Ru, which has no U, and in our tests on such compounds the gap in r²SCAN+U was typically a third of HSE06's.", "The ground state leaves out spin–orbit coupling, which is strong on Ru, and can change or remove the moments, and with them the order and any gap."]}}